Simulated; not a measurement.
{"formula": "SrCaPtAg", "space_group": "Amm2", "property": "Bader charges", "method": {"name": "r²SCAN, with Bader's analysis of the density", "program": "our DFT code", "known_error": "In our tests on over 100 crystals, our DFT code's and VASP's mean charges of an element differed by 0.01 e in the median, and by about 0.3 e at most, in perchlorates, where our DFT code's match a calculation with all the electrons."}, "notes": ["A Bader charge is not an oxidation state: in a salt it's usually smaller, and in an alloy it also counts how the atoms share the space.", "Our own script averages the atoms' charges, and gives any maximum of the density on a bond between two like atoms of a non-metal or metalloid to those atoms.", "Electrons between the atoms, as in an electride, count as an atom's unless the density has a maximum there.", "The values leave out spin–orbit coupling."], "values": {"mean_charges_e": {"Sr": 1.32, "Ca": 1.38, "Pt": -1.67, "Ag": -1.03}, "mean_basin_volumes_Å3": {"Sr": 20.3, "Ca": 15.5, "Pt": 37.5, "Ag": 32.6}}, "structure": {"cell": {"a": 4.521, "b": 4.176, "c": 11.224}, "sites": [["Sr", "2a", 0, 0, 0], ["Ca", "2b", 0.5, 0, 0.281], ["Pt", "2a", 0, 0, 0.7221], ["Ag", "2b", 0.5, 0, 0.576]], "relaxed_in": "r²SCAN", "starting_structure": "a calculated one from the Alexandria database"}, "ground_state": {"method": "r²SCAN", "program": "our DFT code", "energy_above_hull_meV_per_atom": 47, "magnetic_order": "none"}, "run_times": {"this_property": ["Our DFT code, r²SCAN single point with Bader charges (4 atoms, 1,944 k-points): 53 s on 4 vCPUs (AMD EPYC)."]}}